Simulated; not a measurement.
{"material": "V₃Sn on GaN(10-10)", "family": "contacts to nitride semiconductors", "design": {"semiconductor": "GaN", "face": "(10-10)", "contact": "V3Sn"}, "name": "V₃Sn on GaN(10-10)", "semiconductor": "GaN", "semiconductor_face": "(10-10)", "contact": "V3Sn", "contact_structure": "relaxed from COD 1540204", "contact_space_group": "Pm-3n", "spin": "none, so any magnetic order is left out", "terminating_element": null, "segregated_element": null, "method": "Periodic cells of alternating semiconductor and contact, each with two interfaces and its own orientation of the contact, which takes the strain. The learned potential PET-MAD chose each cell's endings and arrangement. Our DFT code then relaxed all but the semiconductor's middle in r²SCAN (PAW, 480 eV). A barrier joins r²SCAN's Fermi level to the bulk's HSE06 band edges through the electrostatic potential in that middle, with spin–orbit coupling in the valence edge. It and the interface energy are means of the cell's two interfaces. The interface energy is against the bulk semiconductor and the strained contact, whose strain energy is the learned potential's, at the chemical potentials given, which are in the middle of any range that is left free, and against the pure element for any added atoms. That with no reservoir has each cell at the potentials that favour it least, of those that the two crystals allow. A relaxation has settled once its forces are under 0.12 eV/Å and the next step promises under 0.03 eV, or once they are under 0.35 eV/Å and two steps have gained under 0.03 eV.", "check_against_measurements": {"summary": "This method failed its comparison with measurements on such contacts. Against published electron barriers of 13 contacts on GaN and AlN, it was 1.16 eV off (root mean square), though studies of n-type and p-type layers differ by more than that among themselves. Within one study, the difference between two contacts was 1.00 eV off, which is worse than the 0.42 eV of predicting none. AlGaN₂, BN, most compounds and interface energies are unchecked. That comparison came before the search was made to favour stoichiometric faces, and a rerun of most of its cases was still worse than predicting none. The calculated gaps of GaN and AlN are 3.15 and 5.61 eV, against a measured 3.43 (Liu et al., MRS Proceedings) and 6.02 (Physical Review B 82, 075208, 2010). So these values are this method's, and aren't known to be a real contact's.", "properties": {}}, "notes": ["with one cell, the barrier is that of the arrangement found, and another search could give a different one", "every interface is clean and at 0 K; the search lets the outer 3 to 4 Å of each crystal mix, which for a reactive metal can take up most or all of the contact, as that may be only 11 Å thick", "the search is short and can miss the lowest arrangement, and the barriers have no image lowering or band bending", "the k-mesh is shifted to leave out the zone's centre, so states at a band's very edge aren't sampled; a negative barrier means that the Fermi level lies in the band, and its size is rough", "VASP supplied the band edges' small steps from the k-mesh to the true extrema, and the spin–orbit shift", "in choosing the cells, any more or less N than a stoichiometric face has was priced at whichever end of the semiconductor's range of chemical potentials favours it least"], "caution": "Some of these results are doubtful; see the notes after them.", "electron_barrier_eV": 0.33, "hole_barrier_eV": 2.82, "hse06_band_gap_eV": 3.15, "interface_energy_J_per_m2": 1.32, "interface_energy_with_no_reservoir_J_per_m2": 1.36, "values_are": "means over the cells", "cells_without_a_result": 0, "barrier_standard_error_eV": 0.27, "barrier_standard_error_is": "from the 0.27 eV by which such a contact's cells usually scatter", "chemical_potentials_against_the_elements_eV": {"Ga": -0.65, "N": -0.65, "V": -0.09, "Sn": -0.27}, "cells": [{"contact_face": "(100)", "contact_strains_percent": [5.2, -3.1], "area_angstrom2": 49.7, "formula": "Ga48N48Sn10V33", "electron_barrier_eV": 0.33, "hole_barrier_eV": 2.82, "interface_energy_J_per_m2": 1.32, "rough_electron_barriers_at_the_semiconductors_upper_and_lower_faces_from_the_field_in_its_middle_eV": [0.26, 0.4], "k_mesh": [6, 4, 1], "largest_force_eV_per_angstrom": 0.106, "relaxation_settled": true, "thickest_mixed_layer_angstrom": 0.4, "contact_atoms": 43, "contact_atoms_over_3.6_angstrom_from_the_semiconductors": 22, "structure_from_the_learned_potential": {"lattice_angstrom": [[0.0, 5.194, 0.0], [-9.565, 0.0, 0.0], [3.128, 1.281, 35.812]], "species": ["V", "V", "V", "V", "Sn", "Sn", "V", "V", "V", "V", "N", "Ga", "N", "N", "Ga", "Ga", "N", "Ga", "Ga", "N", "Ga", "N", "N", "N", "Ga", "Ga", "N", "Ga", "Ga", "N", "Ga", "N", "Ga", "N", "Ga", "N", "Ga", "N", "Ga", "N", "Ga", "N", "Ga", "N", "Ga", "N", "Ga", "N", "Ga", "N", "Ga", "N", "Ga", "N", "Ga", "N", "Ga", "N", "Ga", "N", "Ga", "N", "Ga", "N", "Ga", "N", "Ga", "N", "Ga", "N", "Ga", "N", "Ga", "N", "Ga", "N", "Ga", "Ga", "Ga", "N", "N", "N", "Ga", "N", "Ga", "Ga", "N", "N", "Ga", "Ga", "N", "N", "N", "Ga", "Ga", "N", "Ga", "Ga", "N", "N", "N", "N", "Ga", "Ga", "Ga", "V", "N", "V", "V", "V", "V", "Sn", "Sn", "V", "V", "V", "V", "Sn", "Sn", "V", "V", "V", "V", "V", "V", "V", "V", "Sn", "Sn", "V", "V", "V", "V", "Sn", "Sn", "V", "V", "V", "V"], "cartesian_positions_angstrom": [[-4.113, 1.132, -12.523], [-8.666, 1.139, -12.524], [-6.385, 2.391, -11.78], [-1.597, 2.478, -11.493], [-8.816, 3.744, -11.443], [-3.948, 3.736, -11.446], [-6.383, 4.913, -11.522], [-1.599, 0.465, -10.192], [-7.953, 1.058, -10.095], [-4.798, 1.064, -10.096], [-6.375, 0.12, -9.386], [-6.372, 3.2, -9.341], [-3.166, 0.617, -9.135], [-0.029, 0.612, -9.136], [-2.918, 2.663, -9.154], [-0.267, 2.655, -9.153], [-6.377, 3.246, -7.393], [-3.179, 5.182, -7.308], [-0.01, 5.18, -7.308], [-0.029, 3.238, -7.329], [-6.376, 5.199, -7.355], [-3.16, 3.24, -7.328], [-7.96, 0.641, -6.463], [-4.794, 0.642, -6.462], [-7.967, 2.592, -6.467], [-4.787, 2.592, -6.467], [-1.594, 0.635, -6.405], [-1.594, 2.58, -6.374], [-4.787, -0.001, -4.588], [-4.784, 3.234, -4.631], [-1.594, -0.002, -4.563], [-1.595, 3.243, -4.581], [-7.967, -0.001, -4.588], [-7.971, 3.234, -4.631], [-6.377, 2.599, -3.682], [-6.377, 0.642, -3.682], [-3.188, 2.599, -3.682], [-3.188, 0.642, -3.682], [0.0, 2.599, -3.682], [0.0, 0.642, -3.682], [-3.188, 0.002, -1.841], [-3.188, 3.239, -1.841], [0.0, 0.002, -1.841], [0.0, 3.239, -1.841], [-6.377, 0.002, -1.841], [-6.377, 3.239, -1.841], [-4.783, 2.599, -0.92], [-4.783, 0.642, -0.92], [-1.594, 2.599, -0.92], [-1.594, 0.642, -0.92], [-7.971, 2.599, -0.92], [-7.971, 0.642, -0.92], [-1.594, 0.002, 0.92], [-1.594, 3.239, 0.92], [-7.971, 0.002, 0.92], [-7.971, 3.239, 0.92], [-4.783, 0.002, 0.92], [-4.783, 3.239, 0.92], [-3.188, 2.599, 1.841], [-3.188, 0.642, 1.841], [0.0, 2.599, 1.841], [0.0, 0.642, 1.841], [-6.377, 2.599, 1.841], [-6.377, 0.642, 1.841], [0.0, 0.002, 3.682], [0.0, 3.239, 3.682], [-6.377, 0.002, 3.682], [-6.377, 3.239, 3.682], [-3.188, 0.002, 3.682], [-3.188, 3.239, 3.682], [-1.593, 2.599, 4.586], [-1.59, 0.643, 4.609], [-7.972, 2.597, 4.582], [-7.973, 0.641, 4.612], [-4.782, 2.599, 4.582], [-4.786, 0.645, 4.604], [-4.784, 5.197, 6.424], [-1.584, 5.196, 6.433], [-7.977, 5.191, 6.435], [-7.976, 3.235, 6.442], [-4.784, 3.242, 6.44], [-1.588, 3.24, 6.445], [-6.374, 2.588, 7.308], [-3.185, 0.644, 7.335], [-0.004, 2.585, 7.326], [-3.187, 2.594, 7.332], [-6.387, 0.635, 7.372], [-9.556, 0.63, 7.407], [-3.189, 5.194, 9.148], [-6.366, 5.189, 9.198], [-3.188, 3.244, 9.183], [-6.395, 3.241, 9.197], [-9.552, 3.236, 9.225], [-0.004, 5.185, 9.249], [-7.967, 2.508, 9.937], [-4.768, 0.656, 10.048], [-4.784, 2.6, 10.079], [-1.603, 2.604, 10.1], [-1.61, 0.652, 10.097], [-7.961, 0.625, 10.203], [-4.942, 3.276, 11.892], [-1.527, 3.291, 11.908], [-4.771, 0.178, 11.953], [-1.871, 0.171, 11.965], [-7.646, 0.28, 12.149], [-3.242, 3.176, 12.708], [-8.044, 2.189, 13.021], [-6.022, 2.24, 13.16], [-0.45, 2.226, 13.165], [-3.246, 0.915, 14.076], [-8.021, 3.467, 14.548], [-0.86, 4.828, 14.578], [-5.626, 4.852, 14.652], [-8.054, 0.902, 14.674], [-3.251, 3.529, 14.886], [-0.828, 2.233, 15.574], [-5.689, 2.253, 15.599], [-8.042, 2.204, 17.074], [-3.259, 1.836, 16.916], [-2.075, 4.494, 17.068], [-6.931, 4.79, 17.058], [-9.153, 4.791, 17.026], [-4.428, 4.479, 17.122], [-0.903, 2.094, 18.308], [-5.615, 2.105, 18.317], [-8.049, 3.292, 19.652], [-3.269, 3.345, 19.332], [-0.86, 4.689, 19.471], [-5.673, 4.699, 19.496], [-8.051, 0.85, 19.553], [-3.265, 0.786, 19.413], [-0.773, 2.102, 20.676], [-5.747, 2.111, 20.689], [-8.044, 1.82, 22.279], [-3.259, 2.11, 21.792], [-2.099, 4.715, 21.918], [-6.887, 4.437, 21.908], [-9.2, 4.436, 21.89], [-4.412, 4.712, 21.922]]}, "structure_relaxed_in_r2scan": {"lattice_angstrom": [[0.0, 5.194, 0.0], [-9.565, 0.0, 0.0], [3.115, 1.319, 35.828]], "species": ["V", "V", "V", "V", "Sn", "Sn", "V", "V", "V", "V", "N", "Ga", "N", "N", "Ga", "Ga", "N", "Ga", "Ga", "N", "Ga", "N", "N", "N", "Ga", "Ga", "N", "Ga", "Ga", "N", "Ga", "N", "Ga", "N", "Ga", "N", "Ga", "N", "Ga", "N", "Ga", "N", "Ga", "N", "Ga", "N", "Ga", "N", "Ga", "N", "Ga", "N", "Ga", "N", "Ga", "N", "Ga", "N", "Ga", "N", "Ga", "N", "Ga", "N", "Ga", "N", "Ga", "N", "Ga", "N", "Ga", "N", "Ga", "N", "Ga", "N", "Ga", "Ga", "Ga", "N", "N", "N", "Ga", "N", "Ga", "Ga", "N", "N", "Ga", "Ga", "N", "N", "N", "Ga", "Ga", "N", "Ga", "Ga", "N", "N", "N", "N", "Ga", "Ga", "Ga", "V", "N", "V", "V", "V", "V", "Sn", "Sn", "V", "V", "V", "V", "Sn", "Sn", "V", "V", "V", "V", "V", "V", "V", "V", "Sn", "Sn", "V", "V", "V", "V", "Sn", "Sn", "V", "V", "V", "V"], "cartesian_positions_angstrom": [[-4.162, 1.034, -12.496], [-8.612, 1.044, -12.496], [-6.384, 2.249, -11.768], [-1.6, 2.516, -11.484], [-8.756, 3.66, -11.384], [-4.008, 3.651, -11.399], [-6.383, 4.856, -11.604], [-1.595, 0.538, -10.242], [-7.958, 1.002, -10.059], [-4.789, 1.003, -10.06], [-6.373, 0.063, -9.39], [-6.363, 3.161, -9.373], [-3.135, 0.677, -9.104], [-0.054, 0.677, -9.104], [-2.907, 2.693, -9.16], [-0.29, 2.688, -9.16], [-6.376, 3.24, -7.383], [-3.17, 5.197, -7.314], [-0.018, 5.196, -7.316], [-0.027, 3.258, -7.315], [-6.376, 5.188, -7.373], [-3.162, 3.259, -7.313], [-7.959, 0.646, -6.455], [-4.795, 0.646, -6.454], [-7.967, 2.597, -6.476], [-4.786, 2.597, -6.474], [-1.594, 0.657, -6.389], [-1.594, 2.601, -6.378], [-4.787, -0.001, -4.604], [-4.783, 3.235, -4.615], [-1.594, 0.0, -4.573], [-1.594, 3.248, -4.562], [-7.966, -0.001, -4.605], [-7.971, 3.235, -4.616], [-6.377, 2.599, -3.682], [-6.377, 0.642, -3.682], [-3.188, 2.599, -3.682], [-3.188, 0.642, -3.682], [0.0, 2.599, -3.682], [0.0, 0.642, -3.682], [-3.188, 0.002, -1.841], [-3.188, 3.239, -1.841], [0.0, 0.002, -1.841], [0.0, 3.239, -1.841], [-6.377, 0.002, -1.841], [-6.377, 3.239, -1.841], [-4.783, 2.599, -0.92], [-4.783, 0.642, -0.92], [-1.594, 2.599, -0.92], [-1.594, 0.642, -0.92], [-7.971, 2.599, -0.92], [-7.971, 0.642, -0.92], [-1.594, 0.002, 0.92], [-1.594, 3.239, 0.92], [-7.971, 0.002, 0.92], [-7.971, 3.239, 0.92], [-4.783, 0.002, 0.92], [-4.783, 3.239, 0.92], [-3.188, 2.599, 1.841], [-3.188, 0.642, 1.841], [0.0, 2.599, 1.841], [0.0, 0.642, 1.841], [-6.377, 2.599, 1.841], [-6.377, 0.642, 1.841], [0.0, 0.002, 3.682], [0.0, 3.239, 3.682], [-6.377, 0.002, 3.682], [-6.377, 3.239, 3.682], [-3.188, 0.002, 3.682], [-3.188, 3.239, 3.682], [-1.593, 2.597, 4.594], [-1.589, 0.643, 4.597], [-7.972, 2.596, 4.591], [-7.973, 0.641, 4.602], [-4.783, 2.598, 4.592], [-4.786, 0.644, 4.594], [-4.787, 5.2, 6.432], [-1.582, 5.198, 6.438], [-7.977, 5.195, 6.444], [-7.976, 3.238, 6.43], [-4.786, 3.244, 6.43], [-1.587, 3.242, 6.433], [-6.376, 2.595, 7.323], [-3.184, 0.649, 7.314], [-0.004, 2.591, 7.337], [-3.187, 2.598, 7.342], [-6.387, 0.643, 7.358], [-9.558, 0.637, 7.389], [-3.187, 5.204, 9.152], [-6.368, 5.204, 9.214], [-3.188, 3.254, 9.162], [-6.397, 3.254, 9.178], [-9.551, 3.244, 9.199], [-0.007, 5.194, 9.263], [-7.966, 2.517, 9.941], [-4.763, 0.668, 10.028], [-4.787, 2.61, 10.091], [-1.602, 2.61, 10.108], [-1.614, 0.66, 10.082], [-7.965, 0.633, 10.188], [-4.938, 3.289, 11.877], [-1.49, 3.282, 11.898], [-4.755, 0.18, 11.961], [-1.867, 0.17, 11.979], [-7.6, 0.416, 12.2], [-3.222, 3.145, 12.688], [-8.023, 2.252, 13.108], [-5.969, 2.242, 13.251], [-0.416, 2.177, 13.21], [-3.242, 0.82, 14.066], [-7.971, 3.422, 14.694], [-0.828, 4.754, 14.576], [-5.635, 4.84, 14.687], [-8.063, 0.868, 14.742], [-3.256, 3.553, 14.842], [-0.8, 2.162, 15.596], [-5.735, 2.239, 15.664], [-8.057, 2.109, 17.19], [-3.269, 1.833, 16.876], [-2.085, 4.503, 17.061], [-6.917, 4.684, 17.078], [-9.2, 4.704, 17.045], [-4.42, 4.486, 17.146], [-0.96, 2.03, 18.331], [-5.574, 2.155, 18.366], [-8.036, 3.254, 19.729], [-3.322, 3.334, 19.308], [-0.878, 4.613, 19.511], [-5.693, 4.738, 19.545], [-8.102, 0.864, 19.697], [-3.252, 0.822, 19.411], [-0.76, 2.026, 20.719], [-5.786, 2.135, 20.739], [-8.056, 1.883, 22.353], [-3.27, 2.172, 21.754], [-2.133, 4.798, 21.959], [-6.884, 4.477, 22.009], [-9.234, 4.471, 21.979], [-4.406, 4.78, 21.974]]}}], "notes_on_the_results": {"notes": ["at electron barriers under 0.29 eV the Fermi level is inside r²SCAN's own conduction band, whose electrons may hold the barrier up"]}, "run_times": ["structure search with the learned potential PET-MAD (139 atoms): 446 s on 16 vCPUs (Intel Xeon).", "r²SCAN relaxation in our DFT code (139 atoms): 494 s on 16 vCPUs (AMD EPYC).", "r²SCAN single point in our DFT code (139 atoms): 2,028 s on 16 vCPUs (AMD EPYC)."]}